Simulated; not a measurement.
{"formula": "Sr2CeMgS5", "space_group": "Cmc2_1", "property": "spin–orbit splittings at the band edges", "method": {"name": "r²SCAN with spin–orbit coupling", "program": "dft", "known_error": "In our tests on 11 semiconductors with no atom heavier than tellurium, r²SCAN's split-off energies were typically 5% under the measured ones (in Carrier and Wei, arXiv:cond-mat/0403409), while its gaps are usually too narrow, and its spin splittings have had only one test against measurement (Sakano et al., arXiv:1205.3005)."}, "notes": ["The bands, and so the gap, were made self-consistent with spin–orbit coupling, with no atom moved.", "Coordinates of k are in the reciprocal axes of the conventional cell.", "The remaining notes are on the crystal's structure and ground state.", "r²SCAN leaves the 4f electron of trivalent Ce at the Fermi level, which can make an insulator a metal. A partly filled 4f shell has several states in r²SCAN, and a calculation can end in one that is up to 0.1 eV per atom above the lowest."], "caution": "The crystal's structure or ground state is in some doubt; see the notes after the results.", "structure": {"cell": {"a": 4.125, "b": 17.093, "c": 12.55}, "sites": [["Sr", "4a", 0, 0.1036, 0], ["Sr", "4a", 0, 0.1258, 0.3856], ["Ce", "4a", 0, 0.2136, 0.6753], ["Mg", "4a", 0, 0.4779, 0.2235], ["S", "4a", 0, 0.0579, 0.6338], ["S", "4a", 0, 0.2817, 0.0296], ["S", "4a", 0, 0.3052, 0.3152], ["S", "4a", 0, 0.3713, 0.6856], ["S", "4a", 0, 0.4979, 0.9107]], "relaxed_in": "r²SCAN", "starting_structure": "a calculated one from the Alexandria database"}, "values": {"r²SCAN_gap_without_the_coupling_eV": 1.08, "r²SCAN_gap_with_the_coupling_eV": 0.98, "valence_top_at": "zone-boundary point k = (0, 1, 0)", "conduction_bottom_at": "near k = (0.44, 1, 0)", "valence_spin_splitting_meV": 0, "valence_spin_splitting_coefficient_α_eV_Å": "under 0.05", "conduction_spin_splitting_meV": 7}, "ground_state": {"method": "r²SCAN", "program": "dft", "energy_above_hull_meV_per_atom": 45, "magnetic_order": "none"}, "notes_on_the_results": {"notes": ["Without the coupling, neither edge is a threefold level that lies clear of the other bands, so no split-off energy is given.", "Spins at the valence edge: the band's two branches lie within 1 meV of each other. Near the zone-boundary point k = (0, 1, 0) they have no splitting that is linear in k, or one with a coefficient under 0.05 eV Å. The fit gives about 0.007, which is too small to be resolved here.", "Spins at the conduction edge: the band's two branches lie 6.7 meV apart. The edge is a valley away from the k-points at which time reversal makes them meet, so it has no linear coefficient.", "The remaining notes are on the crystal's structure and ground state.", "At its size, the gap in r²SCAN is typically 20 to 40% too narrow, by our tests, and can be under half the real one.", "Its Ce comes out tetravalent, with no moment, which is doubtful in a compound without N, O, F or Cl: in our tests Ce was trivalent in all 30 such compounds that had a gap and a measured structure, though most of their formulas ask for that. So the real crystal, if it exists, may have moments on Ce, and then a narrower gap or none, whatever the method's usual error."]}, "run_times": {"this_property": ["r²SCAN+SOC single point with band energies (18 atoms, 24 k-points, with a search for the band edges over many further k-points): 1.8 min on 16 vCPUs (Intel Xeon)."]}}